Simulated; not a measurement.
{"formula": "Hf4GaC2S", "space_group": "P-6m2", "property": "Bader charges", "method": {"name": "r²SCAN, with Bader's analysis of the density", "program": "our DFT code", "known_error": "In our tests on over 100 crystals, our DFT code's and VASP's mean charges of an element differed by 0.01 e in the median, and by about 0.3 e at most, in perchlorates, where our DFT code's match a calculation with all the electrons."}, "notes": ["Sites are numbered by element in the order of the structure's list, and are given only where an element's atoms differ by 0.05 e or more.", "A Bader charge is not an oxidation state: in a salt it's usually smaller, and in an alloy it also counts how the atoms share the space.", "Our own script averages the atoms' charges, and gives any maximum of the density on a bond between two like atoms of a non-metal or metalloid to those atoms.", "Electrons between the atoms, as in an electride, count as an atom's unless the density has a maximum there.", "The values leave out spin–orbit coupling."], "values": {"mean_charges_e": {"Hf": 1.76, "Ga": -1.09, "C": -2.28, "S": -1.42}, "charges_of_unlike_sites_e": {"Hf1": 1.86, "Hf2": 1.67}, "mean_basin_volumes_Å3": {"Hf": 13.0, "Ga": 24.1, "C": 14.1, "S": 20.1}}, "structure": {"cell": {"a": 3.33, "c": 12.949}, "sites": [["Hf", "2g", 0, 0, 0.3597], ["Hf", "2h", "1/3", "2/3", 0.171], ["Ga", "1a", 0, 0, 0], ["C", "2i", "2/3", "1/3", 0.2659], ["S", "1d", "1/3", "2/3", 0.5]], "relaxed_in": "r²SCAN", "starting_structure": "a calculated one from the Open Quantum Materials Database"}, "ground_state": {"method": "r²SCAN", "program": "our DFT code", "energy_above_hull_meV_per_atom": 10, "magnetic_order": "none"}, "run_times": {"this_property": ["Our DFT code, r²SCAN single point with Bader charges (8 atoms, 900 k-points): 37 s on 4 vCPUs (Intel Xeon)."]}}